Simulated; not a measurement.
{"material": "amorphous Fe₅₄Ni₁₈P₁₈B₁₀", "nominal_atomic_percent": {"B": 10.0, "Fe": 54.0, "Ni": 18.0, "P": 18.0}, "how_its_cells_were_made": "The learned potential PET-OMat-S 1.0 cooled 4 melts of about 100 atoms (starting temperature 2400 to 2600 K) at 66 to 72 K/ps, with its pressure corrected to DFT's, to 45% of their starting temperature, and then to 300 K in a few ps. VASP, in r²SCAN at one k-point, with collinear spin from a ferromagnetic start, then relaxed each glass's atoms and volume at 0 K. So fast a quench leaves more disorder than a real glass has, and the composition may really crystallise or unmix.", "cell": "Number 2 of 4. One cell's values scatter about the glass's.", "atoms_in_the_cell": {"B": 10, "Fe": 54, "Ni": 18, "P": 18}, "structure": {"method": "A learned potential's quench, relaxed in r²SCAN by VASP.", "cubic_cell_side_angstrom": 10.327, "positions_angstrom": {"B": [[8.08, 5.8, 8.04], [9.09, 6.26, 9.56], [5.16, 0.34, 6.93], [9.38, 1.65, 1.82], [3.08, 0.59, 0.39], [8.7, 1.55, 8.6], [7.48, 5.16, 1.61], [9.65, 3.78, 6.56], [5.55, 0.66, 8.79], [5.81, 1.96, 1.28]], "Fe": [[7.21, 7.28, 9.46], [0.14, 2.43, 7.93], [6.35, 4.52, 3.39], [0.1, 1.34, 3.75], [0.19, 3.38, 2.07], [8.85, 4.98, 3.22], [9.82, 9.58, 1.8], [3.36, 4.5, 10.0], [4.3, 6.52, 2.73], [9.59, 8.5, 9.96], [7.58, 3.16, 1.57], [8.86, 6.68, 1.21], [1.19, 5.19, 4.28], [9.02, 1.69, 6.11], [5.58, 7.64, 4.64], [5.58, 8.86, 8.18], [7.53, 0.6, 1.7], [1.41, 9.87, 9.98], [5.49, 5.51, 0.86], [5.24, 0.09, 0.47], [7.19, 0.65, 7.59], [3.2, 9.2, 1.58], [1.67, 1.99, 9.81], [2.27, 6.25, 8.31], [0.67, 0.13, 5.91], [3.57, 0.09, 8.75], [7.84, 3.27, 7.79], [5.19, 2.41, 7.62], [8.02, 8.73, 3.51], [6.22, 5.1, 7.59], [2.39, 0.46, 4.12], [6.74, 9.44, 5.81], [1.23, 1.04, 1.67], [7.63, 4.81, 9.93], [5.58, 9.23, 2.69], [6.9, 2.03, 9.76], [5.27, 7.98, 0.53], [9.9, 7.19, 3.8], [4.34, 2.21, 10.04], [1.34, 4.68, 6.68], [9.75, 10.16, 7.99], [2.43, 5.02, 1.97], [6.76, 6.84, 2.49], [6.53, 1.71, 5.64], [1.6, 8.41, 4.99], [3.86, 8.9, 6.36], [7.44, 9.9, 9.71], [2.19, 2.87, 3.51], [3.88, 1.14, 2.3], [9.34, 3.09, 10.15], [3.83, 4.74, 6.94], [1.46, 2.49, 5.76], [9.26, 8.5, 5.81], [8.33, 2.31, 3.6]], "Ni": [[9.63, 7.31, 7.92], [9.75, 4.8, 8.35], [5.91, 2.03, 3.23], [4.2, 2.81, 4.91], [1.92, 7.34, 2.78], [1.6, 8.72, 7.7], [3.31, 0.99, 6.38], [0.64, 5.99, 10.27], [2.79, 2.82, 7.87], [7.22, 7.1, 6.68], [7.93, 3.98, 5.37], [4.8, 0.19, 4.62], [3.06, 6.9, 0.47], [9.4, 5.8, 5.99], [4.5, 3.6, 2.08], [3.23, 6.54, 5.29], [4.7, 6.44, 8.95], [9.56, 0.8, 10.29]], "P": [[2.56, 2.89, 1.28], [7.77, 6.61, 4.6], [3.58, 8.6, 3.92], [3.39, 8.23, 9.02], [7.98, 8.85, 7.75], [5.61, 3.99, 9.34], [0.36, 5.76, 2.16], [1.13, 8.02, 0.86], [5.86, 3.81, 5.88], [1.63, 0.73, 7.83], [10.24, 9.48, 4.03], [7.52, 8.63, 1.22], [1.39, 4.17, 8.97], [0.97, 6.92, 6.42], [3.58, 4.74, 4.05], [4.99, 6.83, 6.76], [10.05, 3.48, 4.56], [7.14, 0.38, 3.97]]}}, "density": {"method": "The volume that VASP's r²SCAN gave after the learned potential's quench.", "known_error": "Against 31 measured amorphous metals it was 3% high on average, and its root-mean-square error in a change was 9%.", "g_per_cm3": 7.14}}